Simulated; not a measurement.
{"formula": "Rb2UPu2Se6", "space_group": "C2/m", "property": "band gap", "method": {"name": "HSE06, without phonons or spin–orbit coupling", "program": "dft", "known_error": "We have no test on such magnets, and in our tests on four magnetic dioxides of actinides HSE06 missed the measured gap by 0.3 eV on average."}, "notes": ["The least direct gap is taken within one spin.", "Spin–orbit coupling, which is left out, splits a partly filled f shell, and may change this gap markedly.", "Coordinates of k are in the reciprocal axes of the conventional cell.", "The remaining notes are on the crystal's structure and ground state.", "A partly filled 5f shell has several states in r²SCAN, and a calculation can end in one that is up to 0.1 eV per atom above the lowest, with another gap and another ranking of the magnetic orders.", "The ground state's moments on uranium and plutonium are the spins alone, without the orbital moments that spin–orbit coupling brings. The real moments on uranium and plutonium, and their order, may be quite different, or they may vanish.", "r²SCAN puts the filled 5f levels of uranium and plutonium too high and the empty ones too low, so the real gap may be much wider than r²SCAN's.", "r²SCAN+rVV10 can choose the wrong magnetic order, or give one to a crystal that really has none."], "caution": "The crystal's structure or ground state is in some doubt; see the notes after the results.", "structure": {"cell": {"a": 7.367, "b": 12.716, "c": 8.338, "beta": 107.24}, "sites": [["Rb", "4g", 0, 0.1699, 0], ["U", "2c", 0, 0, 0.5], ["Pu", "4h", 0, 0.3351, 0.5], ["Se", "4i", 0.2611, 0, 0.3037], ["Se", "8j", 0.228, 0.1623, 0.6936]], "relaxed_in": "r²SCAN+rVV10", "starting_structure": "a calculated one from the Alexandria database"}, "values": {"band_gap_eV": 1.82, "gap_type": "indirect", "valence_top_at": "Γ", "conduction_bottom_at": "zone-boundary point k = (0.5, 0.5, −0.5)", "least_direct_gap_eV": 1.85, "least_direct_gap_at": "Γ", "band_gap_with_spin_orbit_eV": null}, "ground_state": {"method": "r²SCAN+rVV10", "program": "dft", "energy_above_hull_meV_per_atom": 8, "band_gap_eV": 0.39, "band_gap_with_spin_orbit_eV": 0.36, "magnetic_order": "ferromagnetic", "kind_of_order_is_decided_in_this_method": false}, "notes_on_the_results": {"notes": ["Both edges belong to the majority spin.", "HSE06 with spin–orbit coupling isn't set up here for magnets. The change that the coupling makes in r²SCAN+rVV10 would leave a gap of 1.78 eV, but what it does to this partly filled shell there needn't hold in HSE06.", "The remaining notes are on the crystal's structure and ground state.", "The magnetic order is undecided, since the lowest states are too close to rank with confidence."]}, "run_times": {"this_property": ["HSE06 single point with band energies, with its SCF unconverged, 2 runs (11 atoms, 3×3×3 k-mesh, bands at 9 k-points, spin-polarised): 44 to 69 s each on 16 vCPUs (AMD EPYC).", "PBEsol+U single point, 2 runs (11 atoms, 8 k-points, spin-polarised): 26 s to 2.7 min each on 4 vCPUs (Intel Xeon).", "PBEsol+U search for the lowest filling of the orbitals (11 atoms, 8 k-points, spin-polarised, light settings): 6.0 min on 4 vCPUs (Intel Xeon).", "HSE06 single point with band energies (11 atoms, 3×3×3 k-mesh, bands at 9 k-points, spin-polarised): 37 min on 16 vCPUs (Intel Xeon).", "Together these used 11 vCPU-hours."]}}